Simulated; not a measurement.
{"formula": "Cu6Au5Ga", "space_group": "Cmmm", "property": "orbital make-up of the electronic states", "method": {"name": "r²SCAN, with Löwdin's projections of the states", "program": "our DFT code", "known_error": "In our tests on 61 crystals, our DFT code and VASP agreed within 0.05 eV on a centre and 1 point on a share nine times in ten, but another choice of orbitals often changes a share by 10 to 60% of itself, and typically moves a centre by 0.1 eV, or by 0.3 for an early metal's d and 0.7 for a metal's p."}, "notes": ["Our DFT code projects the states on free atoms' orbitals, made orthogonal by Löwdin's method, and our own script averages over energy, so counts and shares are approximate.", "A shell's centre is the mean energy of the middle 80% of its filled states, over all its element's atoms, and its marks are the means around their 10% and 90% points. Its count includes its share of the bonds, so a formally empty shell has one too.", "Energies are from the Fermi level, and states are counted down to −12 eV, or −17 for Ga 4s and Ga 4p. A shell may have gaps between its marks, so its centre is a mean and needn't be a level. Weight in a distant band can pull a mark far out, and the centre too.", "Densities of states are of both spins, and are converged to about 5%, except beside narrow peaks and in dips. Those at the Fermi level are averaged over about 0.1 eV, so beside a steep edge they take in its tail.", "These states are calculated without spin–orbit coupling, which would split Au 5d."], "caution": "Some of these results are doubtful; see the notes after them.", "structure": {"cell": {"a": 3.984, "b": 11.936, "c": 7.24}, "sites": [["Cu", "4k", 0, 0, 0.2513], ["Cu", "8n", 0, 0.3357, 0.2538], ["Au", "2b", 0.5, 0, 0], ["Au", "4i", 0, 0.1674, 0], ["Au", "4j", 0, 0.1622, 0.5], ["Ga", "2c", 0.5, 0, 0.5]], "relaxed_in": "r²SCAN", "starting_structure": "a calculated one from the Alexandria database"}, "values": {"filled_shells": {"Cu 3d": {"electrons_per_atom": 9.8, "centre_eV": -2.73, "lower_mark_eV": -4.6, "upper_mark_eV": -1.9}, "Au 5d": {"electrons_per_atom": 9.7, "centre_eV": -4.98, "lower_mark_eV": -6.6, "upper_mark_eV": -2.4}, "Ga 4s": {"electrons_per_atom": 1.4, "centre_eV": -6.94, "lower_mark_eV": -9.8, "upper_mark_eV": -1.1}, "Ga 4p": {"electrons_per_atom": 2.7, "centre_eV": -4.2, "lower_mark_eV": -7.6, "upper_mark_eV": -0.6}}, "states_at_the_fermi_level_per_eV_per_atom": 0.3, "mean_states_per_eV_per_atom_in_ranges_from_the_fermi_level": {"−1.5 to 0 eV": 0.33, "−0.3 to 0 eV": 0.3, "0 to 0.3 eV": 0.29, "0 to 1.5 eV": 0.26}, "shares_at_the_fermi_level_percent": {"Cu 3d": 18, "Ga 4p": 14, "Au 5d": 13, "Ga 4s": 4, "the rest": 50}, "states_at_the_fermi_level_per_eV_per_atom_of_its_element": {"Cu 3d": 0.11, "Au 5d": 0.092, "Ga 4s": 0.14, "Ga 4p": 0.51}}, "ground_state": {"method": "r²SCAN", "program": "our DFT code", "energy_above_hull_meV_per_atom": 15, "magnetic_order": "none"}, "notes_on_the_results": {"notes": ["Within 1.5 eV of the Fermi level the density of states, per eV and atom and averaged over about 0.1 eV, is highest (0.42) at −1.35 eV. Within 1.5 eV of the Fermi level it is lowest (0.22) at +1.35 eV.", "The rest of the states lies in shells that aren't named, such as most elements' outer s, or in no orbital, as between the atoms. At the Fermi level it is so large that the named shells are a poor description. Most metals' empty p shells aren't projected on, so their neighbours' counts and shares take in part of that weight.", "The remaining notes are on the crystal's structure and ground state.", "The crystal's relaxation began in space group P2/m with 12 atoms in the primitive cell, and ended within 0.03 Å of the higher symmetry of space group Cmmm."]}, "run_times": {"this_property": ["Our DFT code, r²SCAN single point with density of states (12 atoms, 405 k-points, 2,601-point k-mesh for the density of states): 45 s on 16 vCPUs (AMD EPYC)."]}}